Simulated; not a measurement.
{"formula": "BaAgGaF6", "space_group": "P312", "property": "spin–orbit splittings at the band edges", "method": {"name": "r²SCAN with spin–orbit coupling", "program": "dft", "known_error": "In our tests on 11 semiconductors with no atom heavier than tellurium, r²SCAN's split-off energies were typically 5% under the measured ones (in Carrier and Wei, arXiv:cond-mat/0403409), while its gaps are usually too narrow, and its spin splittings have had only one test against measurement (Sakano et al., arXiv:1205.3005)."}, "notes": ["The bands, and so the gap, were made self-consistent with spin–orbit coupling, with no atom moved.", "The remaining notes are on the crystal's structure and ground state.", "r²SCAN puts Cu's and Ag's filled d levels too high, so such a compound's gap is typically 1 to 2 eV too narrow, and can close."], "structure": {"cell": {"a": 5.794, "c": 5.236}, "sites": [["Ag", "1a", 0, 0, 0], ["Ba", "1d", "1/3", "2/3", 0.5], ["Ga", "1e", "2/3", "1/3", 0], ["F", "6l", 0.4003, 0.0627, 0.7918]], "relaxed_in": "r²SCAN", "starting_structure": "a calculated one from the Alexandria database"}, "values": {"r²SCAN_gap_without_the_coupling_eV": 3.26, "r²SCAN_gap_with_the_coupling_eV": 3.16, "valence_top_at": "A", "conduction_bottom_at": "Γ", "valence_spin_splitting_meV": 0, "valence_spin_splitting_coefficient_α_eV_Å": "under 0.05", "conduction_spin_splitting_meV": 0, "conduction_spin_splitting_coefficient_α_eV_Å": "under 0.05"}, "ground_state": {"method": "r²SCAN", "program": "dft", "energy_above_hull_meV_per_atom": 51, "magnetic_order": "none"}, "notes_on_the_results": {"notes": ["Without the coupling, neither edge is a threefold level that lies clear of the other bands, so no split-off energy is given.", "Spins at the valence edge: the band's two branches lie within 1 meV of each other. Near A they have no splitting that is linear in k, or one with a coefficient under 0.05 eV Å. The fit gives about 0.012, which is too small to be resolved here.", "Spins at the conduction edge: the band's two branches lie within 1 meV of each other. Near Γ they have no splitting that is linear in k, or one with a coefficient under 0.05 eV Å."]}, "run_times": {"this_property": ["r²SCAN+SOC single point with band energies (9 atoms, 80 k-points, with a search for the band edges over many further k-points): 17 s on 16 vCPUs (AMD EPYC)."]}}